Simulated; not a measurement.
{"formula": "C12H22CdN4O14", "space_group": "P-1", "property": "band gap", "method": {"name": "HSE06, without phonons or spin–orbit coupling, but for the values that name the coupling", "program": "dft", "known_error": "In our tests on crystals of molecules or rare-gas atoms, HSE06's gap was 2 to 4.6 eV narrower than our G₀W₀'s and 3.8 narrower than one measured band gap, though 0.3 above one edge of absorption."}, "notes": ["HSE06's band edges were sought on its k-mesh, at points where the ground state's bands lie at or near their edges, and where its own levels pointed to a narrower gap. So a place that symmetry doesn't fix is usually taken from those bands, and is only rough.", "Coordinates of k are in the reciprocal axes of the conventional cell."], "values": {"band_gap_eV": 4.36, "gap_type": "indirect, but nearly direct", "valence_top_at": "near k = (0.01, 0.22, 0.53)", "conduction_bottom_at": "near k = (−0.06, 0.33, 0.19)", "least_direct_gap_eV": 4.37, "least_direct_gap_at": "zone-boundary point k = (0, 0.5, 0.5)", "band_gap_with_spin_orbit_eV": 4.36}, "structure": {"cell": {"a": 6.771, "b": 8.709, "c": 9.583, "alpha": 63.85, "beta": 78.47, "gamma": 67.43}, "sites": [["N", "2i", 0.1414, 0.0774, 0.7477], ["N", "2i", 0.2443, 0.1762, 0.5009], ["H", "2i", 0.054, 0.432, 0.7006], ["H", "2i", 0.1971, 0.4828, 0.5174], ["H", "2i", 0.2376, 0.7127, 0.5909], ["H", "2i", 0.1885, 0.2954, 0.0339], ["H", "2i", 0.2454, 0.4579, 0.9039], ["H", "2i", 0.285, 0.2645, 0.3928], ["H", "2i", 0.3363, 0.3477, 0.6907], ["H", "2i", 0.3509, 0.8809, 0.18], ["H", "2i", 0.3322, 0.4123, 0.1394], ["H", "2i", 0.3274, 0.5542, 0.2003], ["H", "2i", 0.4651, 0.7831, 0.0637], ["Cd", "1a", 0, 0, 0], ["C", "2i", 0.1194, 0.7819, 0.7986], ["C", "2i", 0.1702, 0.9478, 0.695], ["C", "2i", 0.189, 0.2135, 0.6285], ["C", "2i", 0.1926, 0.3789, 0.634], ["C", "2i", 0.2357, 1.0076, 0.5392], ["C", "2i", 0.2911, 0.9261, 0.4254], ["O", "2i", 0.0469, 0.765, 0.9346], ["O", "2i", 0.1472, 0.664, 0.747], ["O", "2i", 0.2903, 0.7602, 0.4746], ["O", "2i", 0.328, 0.8247, 0.1182], ["O", "2i", 0.305, 0.3457, -0.0051], ["O", "2i", 0.3385, 0.0102, 0.2891], ["O", "2i", 0.3562, 0.426, 0.2304]], "relaxed_in": "r²SCAN+rVV10", "starting_structure": "a measured one from the Crystallography Open Database"}, "ground_state": {"method": "r²SCAN+rVV10", "program": "dft", "energy_above_hull_meV_per_atom": 100, "band_gap_eV": 3.53, "magnetic_order": "none"}, "notes_on_the_results": {"notes": ["Spin–orbit coupling doesn't change the gap in r²SCAN on this structure, and so is taken not to change HSE06's.", "The remaining notes are on the crystal's structure and ground state.", "Its volume ends 8% smaller than in the measured structure from which it began. The calculation leaves out thermal and zero-point expansion."]}, "run_times": {"this_property": ["HSE06 single point with band energies (53 atoms, 18 k-points, bands at 8 k-points): 83 s on 16 vCPUs (Intel Xeon).", "r²SCAN single point, 2 runs (53 atoms): 10 s (36 k-points) and 18 s (100 k-points) on 16 vCPUs.", "r²SCAN single point with band energies, 2 runs (53 atoms, 36 k-points): 31 s (bands at 93 k-points) and 31 s (bands at 60 k-points) on 16 vCPUs (Intel Xeon).", "r²SCAN+SOC single point with band energies (53 atoms, 36 k-points, with a search for the band edges over many further k-points): 28 s on 16 vCPUs (AMD EPYC).", "Together these used 54 vCPU-minutes.", "Of these, the runs added for a study of the band edges with spin–orbit coupling (methods run: r²SCAN, r²SCAN+SOC) used 31 vCPU-minutes.", "A calculation may also rest on runs that weren't added for it."]}}